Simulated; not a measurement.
{"formula": "Sr2BiAmO6", "space_group": "P2_1/c", "property": "electric field gradients and quadrupole couplings", "method": {"name": "r²SCAN", "program": "dft", "known_error": "In our tests on 74 crystals, none a known magnet or with a U, 83 quadrupole couplings lay typically 10% from the measured ones, but small ones can be far off, and in four salts with nearly degenerate d orbitals Fe's Mössbauer splittings were mostly 1.6 to 3 times too large."}, "notes": ["The gradients are for atoms at rest. Vzz is the tensor's principal value of largest size. A coupling is the size of eQVzz/h, for the isotope's tabulated quadrupole moment Q (Stone, IAEA, INDC(NDS)-0833, 2021, and for Bi arXiv:2503.19488). A site's number counts its element's sites in the structure's order. The gradients are calculated with harder PAW data than usual, which can change the gradients at elements other than Bi by about a tenth.", "Spin–orbit coupling is left out, which can move the gradients at and beside Bi and Am. In our tests it moved some heavy elements' by next to nothing, and Bi's in Bi₂Se₃ by over half.", "The gradients are those of the magnetic state, whose order, uneven filling of the orbitals or slight distortion can give a site a gradient or an asymmetry that the structure's symmetry forbids. Where it makes a site's atoms differ, the largest is given. An NQR line leaves out the hyperfine field of that order, which would split it.", "The remaining notes are on the crystal's structure and ground state.", "Nearly all the compounds of Am from which the hull is built are copies of like elements' compounds, so a missing competing phase is likelier than usual.", "A partly filled 5f shell has several states in r²SCAN, and a calculation can end in one that is up to 0.1 eV per atom above the lowest, with another gap and another ranking of the magnetic orders. In our tests against measurement, r²SCAN bound trivalent americium too weakly, by about 0.8 eV for each Am atom, and tetravalent by 0.4. So it can make americium divalent where it really isn't.", "The ground state's moments on americium are the spins alone, without the orbital moments that spin–orbit coupling brings. In trivalent americium, the usual kind, the orbital moment cancels the spin, so americium may really have no moment.", "r²SCAN puts the filled 5f levels of americium too high and the empty ones too low, so the real gap may be much wider than r²SCAN's, as it was by 1.5 to 2 eV in our tests of three dioxides.", "With spin–orbit coupling a gap in r²SCAN is usually too narrow, so it needn't be nearer the real one than the gap without.", "r²SCAN can choose the wrong magnetic order, or give one to a crystal that really has none."], "caution": "The crystal's structure or ground state is in some doubt; see the notes after the results.", "structure": {"cell": {"a": 5.972, "b": 6.147, "c": 10.403, "beta": 125}, "sites": [["Sr", "4e", 0.2356, 0.0495, 0.7489], ["Bi", "2a", 0, 0, 0], ["Am", "2d", 0.5, 0, 0.5], ["O", "4e", 0.1593, 0.1935, 0.4478], ["O", "4e", 0.2497, 0.7133, 0.4407], ["O", "4e", 0.366, 0.0428, 0.2604]], "relaxed_in": "r²SCAN", "starting_structure": "a guess, made by putting other elements into another crystal's structure, with its cell estimated from like compounds, by learned potentials and a fit to DFT's volumes"}, "values": {"sites": {"Sr": {"Vzz_1e21_V_per_m2": -5.45, "asymmetry": 0.37, "isotope": "87Sr", "quadrupole_coupling_size_MHz": 40.2, "highest_NQR_line_MHz": 6.62}, "Bi": {"Vzz_1e21_V_per_m2": 4.72, "asymmetry": 0.67, "Vzz_axis": "at 57° to its shortest bond (to O)", "isotope": "209Bi", "quadrupole_coupling_size_MHz": 48.1, "highest_NQR_line_MHz": 7.72}, "Am": {"Vzz_1e21_V_per_m2": null}, "O1": {"Vzz_1e21_V_per_m2": 5.66, "asymmetry": 0.23, "isotope": "17O", "quadrupole_coupling_size_MHz": 3.5, "highest_NQR_line_MHz": 1.04}, "O2": {"Vzz_1e21_V_per_m2": 5.52, "asymmetry": 0.2, "isotope": "17O", "quadrupole_coupling_size_MHz": 3.42, "highest_NQR_line_MHz": 1.02}, "O3": {"Vzz_1e21_V_per_m2": 5.59, "asymmetry": 0.12, "isotope": "17O", "quadrupole_coupling_size_MHz": 3.46, "highest_NQR_line_MHz": 1.04}}}, "ground_state": {"method": "r²SCAN", "program": "dft", "energy_above_hull_meV_per_atom": 0, "magnetic_order": "antiferromagnetic"}, "notes_on_the_results": {"notes": ["In 10²¹ V/m², Vzz comes out as +6.31 (asymmetry 0.47) at Am. That isn't given as a value, since the f shell may be partly filled, and this calculation can't be relied on for which of its orbitals are filled.", "By Löwdin's projections, Bi's p orbital along the axis of Vzz holds 0.52 electrons, and the two across it 0.53 each on average. These counts move charge from anions to cations, so they compare only between sites with like neighbours, and to about 0.03 electron. In our tests an imbalance of under 0.2 electron followed the gradient poorly.", "The remaining notes are on the crystal's structure and ground state.", "The ground state's band edges weren't searched for again with spin–orbit coupling, so its gap with that may be too wide."]}, "run_times": {"this_property": ["r²SCAN single point with electric field gradients (40 atoms, 60 k-points, spin-polarised, 800 eV cutoff): 63 s on 16 vCPUs (AMD EPYC).", "r²SCAN single point (40 atoms, 60 k-points, spin-polarised): 36 s on 16 vCPUs (AMD EPYC).", "Together these used 26 vCPU-minutes."]}}